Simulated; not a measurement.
{"material": "amorphous Ga₀.₈Zr₀.₂O₁.₆ on SiGe₃", "family": "amorphous insulators on silicon, germanium and other cubic channels", "design": {"channel": "SiGe3", "host": "Ga", "guest": "Zr", "share": 0.2, "nitrogen": 0}, "what": "one periodic stack of amorphous Ga₀.₈Zr₀.₂O₁.₆ and SiGe₃(001), with two interfaces", "formula": "Ga44Zr11Ge64O104Si24", "method": "A stack is periodic, with two abrupt interfaces on SiGe₃(001), and has no native oxide, interlayer, hydrogen or fixed charge. The insulator has just enough extra anions to take the electrons of the faces' cut bonds. The channel is an unstrained, ordered cell of eight atoms, and not a random alloy. The insulator was melted and quenched between the faces by the learned potential PET-MAD, with every mass set to 25 u, under restraints that keep the channel whole, its back bonds free of anions, the anions apart and the film unpolarised. Then r²SCAN relaxed it for up to about eight steps at one k-point, with the channel's inner planes held, and lined up the two sides by the potentials at their atoms. The insulator's edges are medians over 6 cells of the glass alone, which PET-MAD quenched and r²SCAN relaxed. They are from PBE0 with 1/ε∞ of exact exchange, in one snapshot of PET-MAD's zero-point and 300 K vibrations. The channel's edges are HSE06's at r²SCAN's lattice, with the valence edge raised as spin–orbit coupling raises r²SCAN's. The code is our DFT code, but for the channel's lattice and spin–orbit shift and the glass's ε∞, which are VASP's.", "check_against_measurements": {"summary": "This method failed its check, against internal photoemission from one group on 12 channels and photoemission from seven groups on silicon. Between channels, a change in the insulator's conduction edge over the channel's valence edge was 0.68 eV off (root mean square), where 0.5 was allowed and predicting no change gives 0.70. A change of insulator was 0.69 eV off for electrons, against 0.64, and 0.87 for holes, against 0.92. Without silica, both were about twice as far off as predicting no change. Against internal photoemission, the conduction edges of insulators other than silica lay 0.5 eV too low on silicon, on average, and 0.5 eV too high on germanium. Barriers for holes were 0.7 eV too high on average, and Al₂O₃'s and HfO₂'s on silicon 0.9 to 2.3 eV too high. Nine of the alloy channels weren't compared, SiGe among them. The channel's gap, which the barrier for electrons subtracts, is unchecked, as are the density, the permittivity and the bonds.", "properties": {}}, "caveats": ["The potential feels no long-range field, and it sets where the ions near the interface end up, and so the interface's dipole. Melting eight pairs again in r²SCAN moved their mean barriers by up to 0.7 eV, and the standard errors leave that out.", "A stack has a gap if r²SCAN gives it over 0.3 eV at its one k-point. The others are averaged in, and the mean is unsound if they are the majority.", "By our own rule, a cell is partly crystallised if its cations' strongest Bragg peak is over half a perfect crystal's. Glassy ones have 0.15 to 0.4 of it, and some lie between.", "The hybrid's gaps of these glasses can miss those of real films by about 2 eV either way. Silica's is 9.9 eV against a measured 8.9 (Afanas'ev and Stesmans, 2000)."], "this_stack": {"electron_barrier_ev": 0.774, "hole_barrier_ev": 3.534, "r2scan_gap_at_one_k_point_ev": 1.247}, "mean_of_all_stacks": {"electron_barrier_ev": 0.645, "hole_barrier_ev": 3.663, "percent_with_a_gap": 90.0}, "partly_crystallised": false, "strongest_bragg_peak_of_the_cations": 0.154, "mean_atom_of_the_channel_faces": {"bonds_to_insulator_anions": 2.125, "bonds_to_insulator_cations": 0.0, "bonds_along_the_face": 0.0, "share_with_under_four_bonds": 0.0}, "largest_force_left_ev_angstrom": 0.134, "quench_ps": 14.7, "structure_from_learned_potential": {"lattice_angstrom": [[11.229, 0.0, 0.0], [0.0, 11.229, 0.0], [0.0, 0.0, 32.379]], "sites_fractional": [["Ge", 0.9928, 0.9819, 0.4323], ["Ge", 0.2797, 0.2769, 0.4349], ["Ge", 0.0005, 0.5046, 0.4345], ["Ge", 0.2303, 0.7071, 0.4412], ["Ge", 0.5163, 0.9933, 0.4366], ["Ge", 0.7818, 0.2713, 0.4295], ["Ge", 0.5167, 0.5297, 0.4294], ["Ge", 0.7448, 0.7581, 0.4272], ["Ge", 0.3766, 0.1182, 0.3943], ["Ge", 0.3651, 0.6231, 0.3882], ["Ge", 0.8811, 0.1202, 0.3883], ["Ge", 0.8744, 0.6228, 0.3891], ["Si", 0.1319, 0.382, 0.3914], ["Si", 0.1373, 0.8667, 0.395], ["Si", 0.6332, 0.3837, 0.3906], ["Si", 0.6279, 0.8836, 0.3853], ["Si", 0.2504, 0.9971, 0.35], ["Si", 0.2474, 0.4972, 0.3461], ["Si", 0.7518, 0.0041, 0.3456], ["Si", 0.7508, 0.5009, 0.3463], ["Ge", 0.0075, 0.2541, 0.3484], ["Ge", 0.0056, 0.753, 0.349], ["Ge", 0.5029, 0.2503, 0.3502], ["Ge", 0.4978, 0.7534, 0.3472], ["Ge", 0.1264, 0.1236, 0.3035], ["Ge", 0.3736, 0.3764, 0.3035], ["Ge", 0.1264, 0.6236, 0.3035], ["Ge", 0.3736, 0.8764, 0.3035], ["Ge", 0.6264, 0.1236, 0.3035], ["Ge", 0.8736, 0.3764, 0.3035], ["Ge", 0.6264, 0.6236, 0.3035], ["Ge", 0.8736, 0.8764, 0.3035], ["Ge", 0.0014, 0.9986, 0.2591], ["Ge", 0.2486, 0.2514, 0.2591], ["Ge", 0.0014, 0.4986, 0.2591], ["Ge", 0.2486, 0.7514, 0.2591], ["Ge", 0.5014, 0.9986, 0.2591], ["Ge", 0.7486, 0.2514, 0.2591], ["Ge", 0.5014, 0.4986, 0.2591], ["Ge", 0.7486, 0.7514, 0.2591], ["Ge", 0.3736, 0.1236, 0.2158], ["Ge", 0.3736, 0.6236, 0.2158], ["Ge", 0.8736, 0.1236, 0.2158], ["Ge", 0.8736, 0.6236, 0.2158], ["Si", 0.1264, 0.3764, 0.2158], ["Si", 0.1264, 0.8764, 0.2158], ["Si", 0.6264, 0.3764, 0.2158], ["Si", 0.6264, 0.8764, 0.2158], ["Si", 0.2486, 0.9986, 0.1734], ["Si", 0.2486, 0.4986, 0.1734], ["Si", 0.7486, 0.9986, 0.1734], ["Si", 0.7486, 0.4986, 0.1734], ["Ge", 0.0014, 0.2514, 0.1734], ["Ge", 0.0014, 0.7514, 0.1734], ["Ge", 0.5014, 0.2514, 0.1734], ["Ge", 0.5014, 0.7514, 0.1734], ["Ge", 0.1264, 0.1236, 0.1301], ["Ge", 0.3736, 0.3764, 0.1301], ["Ge", 0.1264, 0.6236, 0.1301], ["Ge", 0.3736, 0.8764, 0.1301], ["Ge", 0.6264, 0.1236, 0.1301], ["Ge", 0.8736, 0.3764, 0.1301], ["Ge", 0.6264, 0.6236, 0.1301], ["Ge", 0.8736, 0.8764, 0.1301], ["Ge", 0.004, 0.9984, 0.0845], ["Ge", 0.2536, 0.2482, 0.0832], ["Ge", 0.9982, 0.502, 0.0862], ["Ge", 0.2535, 0.7487, 0.0863], ["Ge", 0.5033, 0.9975, 0.0832], ["Ge", 0.7533, 0.248, 0.0878], ["Ge", 0.5062, 0.4944, 0.0844], ["Ge", 0.7477, 0.7517, 0.0825], ["Ge", 0.3814, 0.1229, 0.0366], ["Ge", 0.3716, 0.6147, 0.043], ["Ge", 0.8713, 0.1227, 0.0434], ["Ge", 0.8687, 0.6169, 0.0394], ["Si", 0.1279, 0.3833, 0.0451], ["Si", 0.1388, 0.8799, 0.043], ["Si", 0.6423, 0.3733, 0.0436], ["Si", 0.6285, 0.8779, 0.0369], ["Si", 0.2813, 0.9692, 0.996], ["Si", 0.2246, 0.5196, 0.0003], ["Si", 0.7366, 0.0265, 0.9969], ["Si", 0.7773, 0.4634, 0.9956], ["Ge", 0.9904, 0.2683, 0.0049], ["Ge", 0.025, 0.7336, 0.0055], ["Ge", 0.5373, 0.2414, 0.9967], ["Ge", 0.4817, 0.7505, 0.9986], ["O", 0.2658, 0.9665, 0.5418], ["O", 0.2147, 0.7117, 0.5828], ["O", 0.9361, 0.6277, 0.5837], ["O", 0.4041, 0.8676, 0.6021], ["Ga", 0.2994, 0.3679, 0.5846], ["Ga", 0.4059, 0.7414, 0.7794], ["Zr", 0.177, 0.1917, 0.9154], ["O", 0.4441, 0.318, 0.6092], ["Ga", 0.7277, 0.3009, 0.8595], ["O", 0.2336, 0.2247, 0.5697], ["O", 0.2242, 0.2108, 0.4806], ["Zr", 0.4462, 0.2034, 0.8461], ["O", 0.9194, 0.8759, 0.7533], ["O", 0.6394, 0.1237, 0.9801], ["O", 0.793, 0.3116, 0.8045], ["Ga", 0.2609, 0.7701, 0.6991], ["O", 0.4138, 0.1685, 0.737], ["O", 0.9971, 0.0212, 0.6878], ["Ga", 0.3499, 0.9596, 0.9066], ["O", 0.1154, 0.5406, 0.5477], ["O", 0.9981, 0.7869, 0.9549], ["O", 0.6045, 0.1056, 0.459], ["Zr", 0.964, 0.2052, 0.68], ["Ga", 0.6849, 0.665, 0.831], ["O", 0.3173, 0.9297, 0.6947], ["Ga", 0.4758, 0.1561, 0.6029], ["O", 0.0301, 0.4761, 0.7992], ["Ga", 0.5163, 0.4377, 0.6427], ["O", 0.3607, 0.6433, 0.8216], ["O", 0.622, 0.1738, 0.8628], ["Ga", 0.7885, 0.9966, 0.5772], ["O", 0.4818, 0.8952, 0.4802], ["O", 0.7288, 0.77, 0.9222], ["O", 0.2949, 0.1382, 0.8131], ["O", 0.1355, 0.6283, 0.9879], ["Zr", 0.3733, 0.0253, 0.768], ["O", 0.5392, 0.2908, 0.526], ["O", 0.9331, 0.7981, 0.6548], ["O", 0.3039, 0.7084, 0.4908], ["O", 0.3502, 0.1291, 0.8939], ["Zr", 0.815, 0.4781, 0.613], ["O", 0.7527, 0.9753, 0.5216], ["Ga", 0.9316, 0.4967, 0.7081], ["O", 0.0199, 0.3565, 0.7155], ["Ga", 0.4529, 0.4104, 0.5064], ["O", 0.9978, 0.2494, 0.5269], ["O", 0.8457, 0.3949, 0.5596], ["O", 0.5783, 0.6295, 0.8743], ["O", 0.0399, 0.0284, 0.4818], ["O", 0.3932, 0.4835, 0.885], ["O", 0.5965, 0.3594, 0.745], ["O", 0.088, 0.7383, 0.8075], ["Ga", 0.1354, 0.1234, 0.8125], ["O", 0.6656, 0.6593, 0.7158], ["O", 0.431, 0.3549, 0.8078], ["Ga", 0.8471, 0.8727, 0.9213], ["O", 0.9679, 0.6342, 0.736], ["O", 0.4758, 0.5846, 0.6216], ["O", 0.5006, 0.91, 0.8952], ["Ga", 0.4717, 0.5072, 0.8339], ["O", 0.603, 0.4052, 0.8698], ["O", 0.2423, 0.0174, 0.9501], ["O", 0.7686, 0.1611, 0.5668], ["O", 0.1842, 0.0364, 0.7533], ["O", 0.8846, 0.3731, 0.9836], ["O", 0.0305, 0.9973, 0.8086], ["Ga", 0.4287, 0.9597, 0.6518], ["Ga", 0.8197, 0.0047, 0.7454], ["O", 0.6746, 0.4138, 0.6393], ["O", 0.2634, 0.4149, 0.7434], ["Ga", 0.2308, 0.7342, 0.8404], ["O", 0.4941, 0.0536, 0.8148], ["O", 0.952, 0.5355, 0.6535], ["O", 0.88, 0.3268, 0.877], ["O", 0.9151, 0.3027, 0.6316], ["Ga", 0.9812, 0.9583, 0.6314], ["Ga", 0.1017, 0.7707, 0.9111], ["O", 0.2131, 0.633, 0.6698], ["O", 0.8308, 0.9748, 0.9652], ["O", 0.0832, 0.1099, 0.8724], ["Ga", 0.9589, 0.7817, 0.7098], ["O", 0.236, 0.8493, 0.8855], ["Zr", 0.646, 0.1547, 0.5172], ["Ga", 0.9446, 0.3543, 0.8271], ["Ga", 0.7484, 0.292, 0.7514], ["Zr", 0.6615, 0.9941, 0.8399], ["O", 0.524, 0.5489, 0.4859], ["O", 0.9308, 0.5158, 0.4881], ["O", 0.7122, 0.9312, 0.7078], ["O", 0.5854, 0.6816, 0.4312], ["O", 0.3462, 0.4753, 0.5436], ["O", 0.3892, 0.3813, 0.4535], ["Ga", 0.4297, 0.3287, 0.7471], ["O", 0.7187, 0.6458, 0.608], ["O", 0.4954, 0.8619, 0.7564], ["O", 0.9784, 0.847, 0.8838], ["Ga", 0.2397, 0.8721, 0.5884], ["Ga", 0.9676, 0.6311, 0.7957], ["O", 0.8277, 0.604, 0.8196], ["O", 0.5171, 0.0646, 0.5556], ["O", 0.435, 0.4329, 0.6932], ["Ga", 0.1634, 0.017, 0.6966], ["Zr", 0.1337, 0.126, 0.5224], ["O", 0.5088, 0.3315, 0.9531], ["O", 0.5273, 0.8245, 0.6657], ["O", 0.6574, 0.823, 0.8292], ["Ga", 0.2554, 0.6158, 0.5343], ["O", 0.343, 0.0864, 0.6263], ["O", 0.698, 0.8804, 0.6093], ["Ga", 0.4347, 0.9251, 0.5388], ["O", 0.1171, 0.6054, 0.4551], ["Ga", 0.2382, 0.4909, 0.9027], ["O", 0.2733, 0.4652, 0.9581], ["Ga", 0.3059, 0.5274, 0.7028], ["Zr", 0.5489, 0.4852, 0.9228], ["Ga", 0.9865, 0.6249, 0.5269], ["O", 0.9191, 0.3517, 0.4405], ["O", 0.8128, 0.0005, 0.8779], ["O", 0.5762, 0.5805, 0.7934], ["O", 0.8674, 0.8868, 0.4436], ["O", 0.1484, 0.1739, 0.6703], ["Ga", 0.1876, 0.1322, 0.6163], ["O", 0.3743, 0.8637, 0.9813], ["Zr", 0.5516, 0.7336, 0.6085], ["Ga", 0.6491, 0.5228, 0.7446], ["O", 0.725, 0.7522, 0.4835], ["Ga", 0.6973, 0.989, 0.6551], ["O", 0.745, 0.0493, 0.7917], ["O", 0.9813, 0.7737, 0.509], ["O", 0.1814, 0.3446, 0.8881], ["Ga", 0.1163, 0.3767, 0.7628], ["O", 0.8271, 0.1694, 0.7231], ["O", 0.356, 0.67, 0.7299], ["O", 0.8361, 0.058, 0.6361], ["Ga", 0.9152, 0.2325, 0.5789], ["O", 0.1622, 0.6318, 0.8856], ["O", 0.0588, 0.2581, 0.7969], ["O", 0.9178, 0.8893, 0.5817], ["O", 0.5165, 0.7686, 0.5443], ["Ga", 0.8494, 0.8591, 0.5013], ["O", 0.1978, 0.4406, 0.6201], ["O", 0.7626, 0.2688, 0.485], ["O", 0.1206, 0.8287, 0.719], ["Ga", 0.104, 0.8819, 0.7757], ["Ga", 0.6017, 0.8054, 0.7172], ["O", 0.1519, 0.9422, 0.6303], ["O", 0.036, 0.107, 0.5896], ["Ga", 0.576, 0.7683, 0.907], ["O", 0.281, 0.8546, 0.7948], ["O", 0.7933, 0.444, 0.7299], ["Ga", 0.8937, 0.361, 0.5041], ["Zr", 0.1065, 0.5841, 0.6152], ["O", 0.0745, 0.2119, 0.9637], ["O", 0.7008, 0.5021, 0.9563], ["Ga", 0.5565, 0.7285, 0.4899], ["Ga", 0.9662, 0.995, 0.8603], ["O", 0.5035, 0.675, 0.9502], ["Ga", 0.8431, 0.7568, 0.6074], ["O", 0.5581, 0.0721, 0.6461]]}, "structure_after_r2scan": {"lattice_angstrom": [[11.229, 0.0, 0.0], [0.0, 11.229, 0.0], [0.0, 0.0, 32.379]], "sites_fractional": [["Ge", 0.9828, 0.9775, 0.4302], ["Ge", 0.2742, 0.2754, 0.4311], ["Ge", 0.9939, 0.5007, 0.4341], ["Ge", 0.2211, 0.704, 0.4402], ["Ge", 0.5084, 0.9905, 0.4345], ["Ge", 0.7811, 0.2699, 0.4291], ["Ge", 0.5117, 0.5258, 0.4289], ["Ge", 0.7365, 0.7534, 0.4267], ["Ge", 0.3717, 0.1155, 0.3928], ["Ge", 0.3601, 0.62, 0.3883], ["Ge", 0.8768, 0.1194, 0.3874], ["Ge", 0.8689, 0.6202, 0.3898], ["Si", 0.1271, 0.3822, 0.3904], ["Si", 0.1306, 0.8645, 0.3949], ["Si", 0.6323, 0.3822, 0.3912], ["Si", 0.6241, 0.8816, 0.385], ["Si", 0.2462, 0.9938, 0.349], ["Si", 0.245, 0.4953, 0.3452], ["Si", 0.7491, 0.0017, 0.345], ["Si", 0.7485, 0.4989, 0.3459], ["Ge", 0.0051, 0.2531, 0.3475], ["Ge", 0.0018, 0.7493, 0.3487], ["Ge", 0.5026, 0.249, 0.3498], ["Ge", 0.4949, 0.7505, 0.3469], ["Ge", 0.1264, 0.1236, 0.3035], ["Ge", 0.3736, 0.3764, 0.3035], ["Ge", 0.1264, 0.6236, 0.3035], ["Ge", 0.3736, 0.8764, 0.3035], ["Ge", 0.6264, 0.1236, 0.3035], ["Ge", 0.8736, 0.3764, 0.3035], ["Ge", 0.6264, 0.6236, 0.3035], ["Ge", 0.8736, 0.8764, 0.3035], ["Ge", 0.0014, 0.9986, 0.2591], ["Ge", 0.2486, 0.2514, 0.2591], ["Ge", 0.0014, 0.4986, 0.2591], ["Ge", 0.2486, 0.7514, 0.2591], ["Ge", 0.5014, 0.9986, 0.2591], ["Ge", 0.7486, 0.2514, 0.2591], ["Ge", 0.5014, 0.4986, 0.2591], ["Ge", 0.7486, 0.7514, 0.2591], ["Ge", 0.3736, 0.1236, 0.2158], ["Ge", 0.3736, 0.6236, 0.2158], ["Ge", 0.8736, 0.1236, 0.2158], ["Ge", 0.8736, 0.6236, 0.2158], ["Si", 0.1264, 0.3764, 0.2158], ["Si", 0.1264, 0.8764, 0.2158], ["Si", 0.6264, 0.3764, 0.2158], ["Si", 0.6264, 0.8764, 0.2158], ["Si", 0.2486, 0.9986, 0.1734], ["Si", 0.2486, 0.4986, 0.1734], ["Si", 0.7486, 0.9986, 0.1734], ["Si", 0.7486, 0.4986, 0.1734], ["Ge", 0.0014, 0.2514, 0.1734], ["Ge", 0.0014, 0.7514, 0.1734], ["Ge", 0.5014, 0.2514, 0.1734], ["Ge", 0.5014, 0.7514, 0.1734], ["Ge", 0.1264, 0.1236, 0.1301], ["Ge", 0.3736, 0.3764, 0.1301], ["Ge", 0.1264, 0.6236, 0.1301], ["Ge", 0.3736, 0.8764, 0.1301], ["Ge", 0.6264, 0.1236, 0.1301], ["Ge", 0.8736, 0.3764, 0.1301], ["Ge", 0.6264, 0.6236, 0.1301], ["Ge", 0.8736, 0.8764, 0.1301], ["Ge", 0.002, 0.9997, 0.0853], ["Ge", 0.2515, 0.2491, 0.0838], ["Ge", 0.9965, 0.5025, 0.0866], ["Ge", 0.252, 0.7494, 0.0867], ["Ge", 0.5005, 0.999, 0.0829], ["Ge", 0.7523, 0.2485, 0.0882], ["Ge", 0.5042, 0.4958, 0.0854], ["Ge", 0.7458, 0.7527, 0.0832], ["Ge", 0.3755, 0.1245, 0.0358], ["Ge", 0.3691, 0.6142, 0.0432], ["Ge", 0.8693, 0.1224, 0.0435], ["Ge", 0.8645, 0.6169, 0.0399], ["Si", 0.1241, 0.3815, 0.0452], ["Si", 0.1337, 0.8788, 0.0435], ["Si", 0.6371, 0.3729, 0.0447], ["Si", 0.6263, 0.8782, 0.0371], ["Si", 0.2742, 0.9676, 0.9971], ["Si", 0.2206, 0.519, 0.0017], ["Si", 0.733, 0.0272, 0.9978], ["Si", 0.7708, 0.4635, 0.9975], ["Ge", 0.9847, 0.2694, 0.0055], ["Ge", 0.0215, 0.7318, 0.007], ["Ge", 0.5343, 0.242, 0.9979], ["Ge", 0.478, 0.7519, 0.9998], ["O", 0.2519, 0.9657, 0.5355], ["O", 0.1955, 0.7063, 0.5796], ["O", 0.9135, 0.6275, 0.5815], ["O", 0.3838, 0.866, 0.5966], ["Ga", 0.2728, 0.3596, 0.5816], ["Ga", 0.3838, 0.7306, 0.7783], ["Zr", 0.1592, 0.1783, 0.9143], ["O", 0.4182, 0.3136, 0.6064], ["Ga", 0.7111, 0.2954, 0.8564], ["O", 0.2061, 0.2137, 0.5692], ["O", 0.2164, 0.2121, 0.4778], ["Zr", 0.4256, 0.1957, 0.8467], ["O", 0.8782, 0.8661, 0.7508], ["O", 0.6353, 0.1243, 0.9813], ["O", 0.7726, 0.3076, 0.8006], ["Ga", 0.2355, 0.7625, 0.6969], ["O", 0.4004, 0.1614, 0.7378], ["O", 0.9879, 0.0097, 0.6872], ["Ga", 0.3356, 0.9502, 0.9076], ["O", 0.0927, 0.5362, 0.5462], ["O", 0.9893, 0.7821, 0.9562], ["O", 0.591, 0.1039, 0.4587], ["Zr", 0.9431, 0.1936, 0.6738], ["Ga", 0.671, 0.6615, 0.8297], ["O", 0.2864, 0.9206, 0.689], ["Ga", 0.4557, 0.1531, 0.6002], ["O", 0.0118, 0.4617, 0.7953], ["Ga", 0.4906, 0.4355, 0.6391], ["O", 0.3476, 0.6315, 0.8212], ["O", 0.6032, 0.1713, 0.8618], ["Ga", 0.7646, 0.9944, 0.577], ["O", 0.4704, 0.8907, 0.4776], ["O", 0.7156, 0.7735, 0.9258], ["O", 0.2786, 0.132, 0.8136], ["O", 0.1315, 0.627, 0.9888], ["Zr", 0.3633, 0.0185, 0.7689], ["O", 0.5278, 0.2916, 0.526], ["O", 0.9186, 0.7928, 0.6538], ["O", 0.2916, 0.7049, 0.4905], ["O", 0.3343, 0.1183, 0.8944], ["Zr", 0.7922, 0.4768, 0.6113], ["O", 0.7378, 0.9758, 0.5207], ["Ga", 0.9143, 0.4891, 0.705], ["O", 0.0014, 0.3488, 0.7112], ["Ga", 0.4387, 0.4075, 0.5051], ["O", 0.9837, 0.2348, 0.5297], ["O", 0.8328, 0.392, 0.5582], ["O", 0.5711, 0.6291, 0.8749], ["O", 0.0275, 0.026, 0.4798], ["O", 0.3864, 0.4783, 0.8857], ["O", 0.5762, 0.3558, 0.743], ["O", 0.076, 0.7194, 0.8086], ["Ga", 0.1193, 0.1097, 0.8097], ["O", 0.6353, 0.6527, 0.7134], ["O", 0.4171, 0.3473, 0.8079], ["Ga", 0.8369, 0.8718, 0.9224], ["O", 0.9477, 0.6262, 0.7342], ["O", 0.4528, 0.5812, 0.6166], ["O", 0.4871, 0.9052, 0.8952], ["Ga", 0.4626, 0.4972, 0.8342], ["O", 0.5969, 0.4076, 0.8692], ["O", 0.2277, 0.0091, 0.951], ["O", 0.7475, 0.158, 0.5683], ["O", 0.1768, 0.0274, 0.7548], ["O", 0.8778, 0.3736, 0.9846], ["O", 0.0182, 0.9774, 0.8065], ["Ga", 0.4029, 0.9538, 0.6475], ["Ga", 0.7896, 0.9994, 0.7435], ["O", 0.6482, 0.4135, 0.6353], ["O", 0.2469, 0.4056, 0.7424], ["Ga", 0.2185, 0.7171, 0.8429], ["O", 0.4762, 0.0441, 0.8163], ["O", 0.9315, 0.5344, 0.651], ["O", 0.8663, 0.311, 0.8726], ["O", 0.8764, 0.3095, 0.6331], ["Ga", 0.9616, 0.9549, 0.6318], ["Ga", 0.0883, 0.7602, 0.9119], ["O", 0.1906, 0.6254, 0.6678], ["O", 0.8265, 0.9792, 0.9647], ["O", 0.0663, 0.1004, 0.8692], ["Ga", 0.9382, 0.778, 0.7098], ["O", 0.2243, 0.8362, 0.887], ["Zr", 0.6331, 0.1552, 0.5156], ["Ga", 0.9269, 0.3388, 0.8223], ["Ga", 0.7295, 0.2865, 0.747], ["Zr", 0.6469, 0.99, 0.84], ["O", 0.5132, 0.5449, 0.4856], ["O", 0.916, 0.5117, 0.487], ["O", 0.6737, 0.9318, 0.7074], ["O", 0.5792, 0.6777, 0.4312], ["O", 0.3203, 0.464, 0.5398], ["O", 0.3836, 0.3758, 0.4516], ["Ga", 0.4117, 0.3227, 0.7466], ["O", 0.6983, 0.647, 0.6082], ["O", 0.4696, 0.8531, 0.7549], ["O", 0.9661, 0.8394, 0.8846], ["Ga", 0.2198, 0.8672, 0.581], ["Ga", 0.9528, 0.6178, 0.7934], ["O", 0.8136, 0.6, 0.8185], ["O", 0.5004, 0.0636, 0.553], ["O", 0.4135, 0.4289, 0.69], ["Ga", 0.149, 0.022, 0.6992], ["Zr", 0.1298, 0.1223, 0.5171], ["O", 0.5066, 0.3321, 0.9538], ["O", 0.4965, 0.8175, 0.663], ["O", 0.6449, 0.8198, 0.8284], ["Ga", 0.2333, 0.6079, 0.5311], ["O", 0.3235, 0.084, 0.6237], ["O", 0.675, 0.8794, 0.6087], ["Ga", 0.4228, 0.9224, 0.5353], ["O", 0.1079, 0.6022, 0.4562], ["Ga", 0.2325, 0.48, 0.9044], ["O", 0.2697, 0.4633, 0.9595], ["Ga", 0.2844, 0.52, 0.7014], ["Zr", 0.5449, 0.4849, 0.9234], ["Ga", 0.9655, 0.6245, 0.5251], ["O", 0.9232, 0.341, 0.4422], ["O", 0.7999, 0.9935, 0.8767], ["O", 0.5639, 0.5726, 0.7933], ["O", 0.8559, 0.8859, 0.4428], ["O", 0.138, 0.1712, 0.673], ["Ga", 0.1665, 0.1249, 0.6176], ["O", 0.3713, 0.8661, 0.9826], ["Zr", 0.5307, 0.7304, 0.6057], ["Ga", 0.6314, 0.5175, 0.7431], ["O", 0.7173, 0.7491, 0.4836], ["Ga", 0.6705, 0.9877, 0.6546], ["O", 0.7239, 0.0488, 0.791], ["O", 0.9682, 0.7764, 0.5103], ["O", 0.1789, 0.3328, 0.8894], ["Ga", 0.0968, 0.3625, 0.7583], ["O", 0.8083, 0.1614, 0.7202], ["O", 0.329, 0.6628, 0.7291], ["O", 0.8121, 0.052, 0.6395], ["Ga", 0.8908, 0.236, 0.5802], ["O", 0.1512, 0.6194, 0.8874], ["O", 0.0406, 0.242, 0.7923], ["O", 0.8956, 0.8922, 0.582], ["O", 0.5071, 0.7674, 0.5421], ["Ga", 0.8368, 0.8619, 0.5001], ["O", 0.173, 0.4337, 0.6173], ["O", 0.7552, 0.2649, 0.4844], ["O", 0.1, 0.8155, 0.7225], ["Ga", 0.1029, 0.8623, 0.7783], ["Ga", 0.5733, 0.7991, 0.7143], ["O", 0.1294, 0.9454, 0.6195], ["O", 0.9979, 0.1285, 0.6086], ["Ga", 0.5658, 0.766, 0.9078], ["O", 0.266, 0.8444, 0.7973], ["O", 0.7733, 0.4391, 0.7263], ["Ga", 0.8896, 0.3536, 0.5039], ["Zr", 0.0854, 0.5798, 0.6127], ["O", 0.0616, 0.2088, 0.9629], ["O", 0.6944, 0.5039, 0.958], ["Ga", 0.548, 0.7248, 0.4884], ["Ga", 0.9518, 0.9824, 0.8579], ["O", 0.4941, 0.6739, 0.9512], ["Ga", 0.8244, 0.7553, 0.6068], ["O", 0.533, 0.0678, 0.6436]]}, "definitions": "The barrier for holes is the channel's valence edge less the insulator's, and that for electrons is the insulator's conduction edge less the channel's. By our own rule, the glass's valence edge passes over one filled level for every 20 anions, which in oxides usually puts it 0.2 to 0.7 eV under the highest, and with nitrogen can put it further. Its conduction edge passes over up to as many empty levels that are spread over fewer than ten atoms.", "run_times": ["r²SCAN and HSE06 on the channel's crystal in our DFT code (8 atoms): 227 s on 16 vCPUs (AMD EPYC).", "melt, quench and vibrations of the glass with PET-MAD, 6 runs (117 atoms): 2,547 to 2,969 s each on 4 vCPUs (AMD EPYC).", "r²SCAN relaxation of the glass in our DFT code, 6 runs (117 atoms): 190 to 483 s each on 16 vCPUs (AMD EPYC, Intel Xeon).", "levels of the glass in our DFT code, once with HSE06 and twice with dielectric-dependent PBE0, 6 runs (117 atoms): 322 to 690 s each on 16 vCPUs (AMD EPYC, Intel Xeon).", "melt and quench of the insulator on the channel with PET-MAD, 10 runs (247 atoms): 619 to 1,587 s each on 16 vCPUs (AMD EPYC, Intel Xeon).", "r²SCAN relaxation of the stack in our DFT code, 10 runs (247 atoms): 268 to 1,060 s each on 16 vCPUs (Intel Xeon)."]}